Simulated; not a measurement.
{"formula": "La3IrGa", "space_group": "P-1", "property": "orbital make-up of the electronic states", "method": {"name": "r²SCAN, with Löwdin's projections of the states", "program": "our DFT code", "known_error": "In our tests on 61 crystals, our DFT code and VASP agreed within 0.05 eV on a centre and 1 point on a share nine times in ten, but another choice of orbitals often changes a share by 10 to 60% of itself, and typically moves a centre by 0.1 eV, or by 0.3 for an early metal's d and 0.7 for a metal's p."}, "notes": ["Our DFT code projects the states on free atoms' orbitals, made orthogonal by Löwdin's method, and our own script averages over energy, so counts and shares are approximate.", "A shell's centre is the mean energy of the middle 80% of its filled states, over all its element's atoms, and its marks are the means around their 10% and 90% points. Its count includes its share of the bonds, so a formally empty shell has one too.", "Energies are from the Fermi level, and states are counted down to −12 eV, or −17 for La 5d, Ga 4s and Ga 4p. A shell may have gaps between its marks, so its centre is a mean and needn't be a level. Weight in a distant band can pull a mark far out, and the centre too.", "Densities of states are of both spins, and are converged to about 5%, except beside narrow peaks and in dips. Those at the Fermi level are averaged over about 0.1 eV, so beside a steep edge they take in its tail.", "The rest of the states lies in shells that aren't named, such as most elements' outer s, or in no orbital, as between the atoms. Most metals' empty p shells aren't projected on, so their neighbours' counts and shares take in part of that weight.", "The d shell of La is wide enough to take in part of the neighbours' states, so its weight in the filled states and at the Fermi level can be too high.", "The f shell of La is empty in the free atom, so its count is mixed in from other states, and its weight in the filled states and at the Fermi level depends much on the projection.", "These states are calculated without spin–orbit coupling, which would split Ir 5d."], "structure": {"cell": {"a": 5.916, "b": 6.703, "c": 8.609, "alpha": 71.06, "beta": 79.71, "gamma": 64.93}, "sites": [["La", "2i", 0.0523, 0.1528, 0.1316], ["La", "2i", 0.3295, 0.213, 0.6516], ["La", "2i", 0.3804, 0.475, 0.2217], ["Ir", "2i", 0.4148, 0.851, 0.9617], ["Ga", "2i", 0.1335, 0.774, 0.5115]], "relaxed_in": "r²SCAN", "starting_structure": "a calculated one from the Alexandria database"}, "values": {"filled_shells": {"La 5d": {"electrons_per_atom": 2.1, "centre_eV": -1.85, "lower_mark_eV": -4.3, "upper_mark_eV": -0.3}, "La 4f": {"electrons_per_atom": 0.2, "centre_eV": -1.72, "lower_mark_eV": -3.5, "upper_mark_eV": -0.2}, "Ir 5d": {"electrons_per_atom": 7.9, "centre_eV": -2.82, "lower_mark_eV": -3.6, "upper_mark_eV": -1.8}, "Ga 4s": {"electrons_per_atom": 1.2, "centre_eV": -5.89, "lower_mark_eV": -6.9, "upper_mark_eV": -3.9}, "Ga 4p": {"electrons_per_atom": 2.2, "centre_eV": -1.41, "lower_mark_eV": -3.9, "upper_mark_eV": -0.4}}, "states_at_the_fermi_level_per_eV_per_atom": 0.74, "mean_states_per_eV_per_atom_in_ranges_from_the_fermi_level": {"−1.5 to 0 eV": 0.75, "−0.3 to 0 eV": 0.78, "0 to 0.3 eV": 0.81, "0 to 1.5 eV": 1.11}, "shares_at_the_fermi_level_percent": {"La 5d": 65, "Ga 4p": 10, "La 4f": 7, "Ir 5d": 5, "Ga 4s": 1, "the rest": 12}, "states_at_the_fermi_level_per_eV_per_atom_of_its_element": {"La 5d": 0.8, "La 4f": 0.083, "Ir 5d": 0.18, "Ga 4s": 0.028, "Ga 4p": 0.38}}, "ground_state": {"method": "r²SCAN", "program": "our DFT code", "energy_above_hull_meV_per_atom": 59, "magnetic_order": "none"}, "notes_on_the_results": {"notes": ["Within 1.5 eV of the Fermi level the density of states, per eV and atom and averaged over about 0.1 eV, is highest (1.60) at the upper end of that range. Within 1.5 eV of the Fermi level it is lowest (0.54) at −1.05 eV."]}, "run_times": {"this_property": ["Our DFT code, r²SCAN single point with density of states (10 atoms, 210 k-points, 1,056-point k-mesh for the density of states): 88 s on 16 vCPUs (AMD EPYC)."]}}